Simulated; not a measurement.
{"formula": "TlIn4I5", "space_group": "R-3m", "property": "spin–orbit splittings at the band edges", "method": {"name": "r²SCAN with spin–orbit coupling", "program": "dft", "known_error": "In our tests on 11 semiconductors with no atom heavier than tellurium, r²SCAN's split-off energies were typically 5% under the measured ones (in Carrier and Wei, arXiv:cond-mat/0403409), while its gaps are usually too narrow, and its spin splittings have had only one test against measurement (Sakano et al., arXiv:1205.3005)."}, "notes": ["The bands, and so the gap, were made self-consistent with spin–orbit coupling, with no atom moved.", "The crystal has an inversion, which with time reversal keeps every level twofold, so no band's spins are split.", "Coordinates of k are in the reciprocal axes of the conventional cell.", "The remaining notes are on the crystal's structure and ground state.", "Without spin–orbit coupling, the gap in r²SCAN+rVV10 of a halide of Tl or Pb is typically about 10% too narrow."], "values": {"r²SCAN_gap_without_the_coupling_eV": 1.43, "r²SCAN_gap_with_the_coupling_eV": 1.32, "valence_top_at": "zone-boundary point k = (0.5, 0, 0.5)", "conduction_bottom_at": "zone-boundary point k = (0, 0, 1.5)", "valence_spin_splitting_meV": 0, "valence_spin_splitting_coefficient_α_eV_Å": 0, "conduction_spin_splitting_meV": 0, "conduction_spin_splitting_coefficient_α_eV_Å": 0}, "structure": {"cell": {"a": 4.877, "c": 59.663}, "sites": [["Tl", "3a", 0, 0, 0], ["In", "6c", 0, 0, 0.1998], ["In", "6c", 0, 0, 0.4006], ["I", "3b", 0, 0, 0.5], ["I", "6c", 0, 0, 0.1004], ["I", "6c", 0, 0, 0.2993]], "relaxed_in": "r²SCAN+rVV10", "starting_structure": "a calculated one from the Alexandria database"}, "ground_state": {"method": "r²SCAN+rVV10", "program": "dft", "energy_above_hull_meV_per_atom": 54, "magnetic_order": "none"}, "notes_on_the_results": {"notes": ["Without the coupling, neither edge is a threefold level that lies clear of the other bands, so no split-off energy is given."]}, "run_times": {"this_property": ["r²SCAN single point, 2 runs (10 atoms): 8 s (25 k-points) and 16 s (121 k-points) on 4 vCPUs (Intel Xeon).", "r²SCAN single point with band energies, 2 runs (10 atoms, 25 k-points): 19 s (bands at 27 k-points) and 23 s (bands at 40 k-points) on 4 vCPUs (Intel Xeon).", "r²SCAN+SOC single point with band energies (10 atoms, 25 k-points, with a search for the band edges over many further k-points): 17 s on 16 vCPUs (AMD EPYC).", "Together these used 8.9 vCPU-minutes."]}}